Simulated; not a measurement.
{"formula": "HfZr2N", "space_group": "Cmc2_1", "property": "surface energy and work function", "of": {"face": "(0 0 1)", "terminations": ["half a plane of N, with HfZr at 1.21 Å beneath it as cut", "half a plane of N, with Zr at 1.28 Å beneath it as cut"]}, "method": {"name": "r²SCAN on a slab", "program": "dft", "known_error": "In our r²SCAN tests, work functions were 0.2 eV too low on average and up to 0.7 (37 faces of 16 crystals), and five elements' mean surface energies within 21% of measurement; compounds' are untested."}, "notes": ["The surface stress is rough: in our test on one face of a metal, it went from 0.8 to 1.9 N/m with the mesh and the thickness.", "The cut leaves half of one plane on each side, and a face that ends in a whole plane can have very different values.", "The cut breaks 21.8 Hf–Zr (3.10 to 3.28 Å), 10.9 Zr–Zr (3.20 to 3.27 Å), 7.3 Zr–N (2.28 to 2.31 Å) and 3.6 Hf–N (2.20 Å) bonds per nm², for the two new faces together.", "The slab's two sides differ, so its energy and stress are their means, and any pair of numbers is in the order of the terminations.", "The slab is bare and stoichiometric. A learned potential (PET-OMat) chose its cut and starting positions, from which r²SCAN relaxed it, with its middle held. A reconstruction may have been missed, and no other thickness was tried.", "The values leave out spin–orbit coupling."], "structure": {"cell": {"a": 3.236, "b": 17.011, "c": 5.204}, "sites": [["Hf", "4a", 0, 0.1144, 0], ["Zr", "4a", 0, 0.2226, 0.4789], ["Zr", "4a", 0, 0.4418, -0.0003], ["N", "4a", 0, 0.3344, 0.7323]], "relaxed_in": "r²SCAN", "starting_structure": "a calculated one from the Alexandria database", "slab": {"atoms": 48, "thickness_A": 15.6, "surface_cell": {"a": 6.47, "b": 8.66, "gamma": 100.8}}}, "values": {"mean_surface_energy_J_per_m2": 2.2, "work_function_eV": [4.25, 4.39], "mean_tensile_surface_stress_averaged_over_directions_N_per_m": 1.0, "outer_atoms_move_out_from_slab_middle_A": [{"N": -0.4}, {"N": -0.42}]}, "ground_state": {"method": "r²SCAN", "program": "dft", "energy_above_hull_meV_per_atom": 16, "magnetic_order": "none"}, "notes_on_the_results": {"notes": ["Another cut of this face gives 2.23 J/m², as the mean of its two sides."]}, "run_times": {"this_property": ["The learned potential PET-OMat, first guess at the structure, which DFT may not use (8 atoms): 9 s on 4 vCPUs (AMD EPYC).", "The learned potential PET-OMat, screening and relaxations of candidate slabs, 3 runs (at most 112 atoms): from 65 s (1 face) to 3.3 min (15 faces) on 16 vCPUs, summing to 5.6 min.", "r²SCAN relaxation in a fixed cell (16 atoms, 84 k-points, cell with vacuum, 5 steps): 1.8 min on 4 vCPUs (Intel Xeon 6975P-C).", "r²SCAN single point, 3 runs: from 86 s (16 atoms, 187 k-points, cell with vacuum) to 3.3 min (8 atoms, 1,530 k-points) on 4 vCPUs, summing to 6.2 min.", "r²SCAN relaxation in a fixed cell, 4 runs (cell with vacuum): from 90 s (24 atoms, 48 k-points, 7 steps) to 2.9 min (48 atoms, 24 k-points, 7 steps) on 16 vCPUs (AMD EPYC), summing to 9.0 min.", "r²SCAN single point, 7 runs: from 30 s (8 atoms, 1,547 k-points) to 3.0 min (48 atoms, 63 k-points, cell with vacuum) on 16 vCPUs (AMD EPYC), summing to 10 min.", "Together these used 7.1 vCPU-hours.", "These runs were for 5 cuts of its faces together."]}}